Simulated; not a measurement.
{"formula": "C10H8O4N6", "space_group": "P-1", "property": "relaxed structure and formation energy", "method": {"name": "r²SCAN+rVV10", "program": "dft", "known_error": "On molecular and organic crystals with hydrogen in our tests, none with a Hubbard U, it put 14 formation energies 0.1 eV per atom below their measured enthalpies, and made volumes 5% too small, on average. Its competing phases and elements may have used any of our builds. Put on one zero, their energies agreed within 0.13 meV per atom in nine of ten, but about one magnetic run in fifty ended in another state."}, "notes": ["A learned potential took the relaxation's first steps, and DFT finished it. No distortion of lower symmetry was looked for, except any that an order of spins or orbitals brings, so the crystal may be unstable against one.", "The hull is built from a list of measured and predicted phases of these elements, in the same method. Most of those were relaxed by a learned potential and then loosely by DFT, which in a few left the potential's cell as it was.", "The formation energy leaves out zero-point energy, which matters with so much hydrogen.", "The cohesive energy is relative to free atoms, and not to free molecules.", "An organic compound can lie far above the hull and still keep, since its bonds change only over high barriers.", "A label such as C1 counts that element's sites, in the structure's order.", "The formation energy is relative to graphite, H₂ molecules, O₂ molecules and N₂ molecules.", "Our list of phases has no other structure of this formula, so none was compared.", "In a crystal of molecules, the gap in r²SCAN+rVV10 was typically 35 to 45% narrower than by G₀W₀ in our tests."], "structure": {"cell": {"a": 5.352, "b": 5.467, "c": 10.422, "alpha": 101.57, "beta": 105.33, "gamma": 97.38}, "sites": [["C", "2i", 0.0773, 0.3599, 0.0977], ["C", "2i", 0.1131, 0.4894, 0.895], ["C", "2i", 0.1097, 0.3446, 0.6657], ["C", "2i", 0.1892, 0.3504, 0.9906], ["C", "2i", 0.2707, 0.3767, 0.5717], ["H", "2i", 0.1733, 0.2492, 0.4712], ["H", "2i", 0.2956, 0.5741, 0.5636], ["H", "2i", 0.3376, 0.2367, 0.9808], ["H", "2i", 0.4664, 0.3365, 0.6136], ["O", "2i", 0.1051, 0.7862, 0.3618], ["O", "2i", 0.2405, 0.4913, 0.7957], ["N", "2i", 0.1422, 0.2268, 0.2003], ["N", "2i", 0.3145, 0.0994, 0.1971], ["N", "2i", 0.4685, 0.9751, 0.206]], "relaxed_in": "r²SCAN+rVV10", "before_relaxation": {"source": "a measured one from the Crystallography Open Database", "space_group": "P-1", "cell": {"a": 5.429, "b": 5.568, "c": 10.495, "alpha": 101.51, "beta": 104.54, "gamma": 97.06}, "sites": [["C", "2i", 0.0726, 0.3616, 0.0968], ["C", "2i", 0.114, 0.4889, 0.8963], ["C", "2i", 0.1153, 0.3421, 0.6699], ["C", "2i", 0.1861, 0.3516, 0.991], ["C", "2i", 0.2752, 0.3664, 0.5751], ["H", "2i", 0.1964, 0.246, 0.4905], ["H", "2i", 0.2865, 0.5312, 0.5596], ["H", "2i", 0.3144, 0.2493, 0.984], ["H", "2i", 0.4457, 0.3378, 0.6139], ["O", "2i", 0.0954, 0.7813, 0.3555], ["O", "2i", 0.2433, 0.4885, 0.7972], ["N", "2i", 0.1311, 0.2288, 0.1993], ["N", "2i", 0.3038, 0.1024, 0.1933], ["N", "2i", 0.4555, 0.9808, 0.199]]}}, "values": {"formation_energy_eV_per_atom": -0.123, "energy_above_hull_meV_per_atom": 372, "cohesive_energy_eV_per_atom": 4.98, "band_gap_eV": 2.99, "gap_is_direct": true, "least_direct_gap_eV": 2.99, "density_g_per_cm3": 1.62, "volume_Å3_per_atom": 10.1, "magnetic_order": "none", "dimensions_of_bonding": 0, "is_polar": false, "nearest_neighbours_Å": {"C–H": 1.08, "N–N": 1.13, "C–O": 1.2, "C–C": 1.38}, "neighbours": {"C1": "2 C at 1.39 and 1.40 Å and 1 N at 1.40 Å", "C2": "2 C at 1.38 and 1.40 Å and 1 O at 1.38 Å", "C3": "2 O at 1.20 and 1.37 Å and 1 C at 1.49 Å", "C4": "1 H at 1.08 Å and 2 C at 1.38 and 1.39 Å (C–C–C 120°)", "C5": "3 H at 1.09 Å and 1 C at 1.49 Å", "H1, H2, H3 and H4": "1 C at 1.08 to 1.09 Å", "O1": "1 C at 1.20 Å", "O2": "2 C at 1.37 and 1.38 Å (117° apart)", "N1": "1 N at 1.23 Å and 1 C at 1.40 Å (N–N–C 117°)", "N2": "2 N at 1.13 and 1.23 Å (173° apart)", "N3": "1 N at 1.13 Å"}, "lowest_mixture_of_other_formulas": [{"formula": "NH4HCO3", "space_group": "Pccn", "share_of_atoms": 0.357, "formation_energy_eV_per_atom": -0.965, "structure_is_from": "the Materials Project"}, {"formula": "C", "share_of_atoms": 0.304}, {"formula": "NH4CH2O2N", "space_group": "Ibam", "share_of_atoms": 0.196, "formation_energy_eV_per_atom": -0.731, "structure_is_from": "the Materials Project"}, {"formula": "N2", "space_group": "P4_2/mnm", "share_of_atoms": 0.143, "formation_energy_eV_per_atom": -0.047, "structure_is_from": "the Materials Project"}], "energy_above_that_mixture_meV_per_atom": 372}, "measured": ["Measured at 100 K: a = 5.429 Å, b = 5.568 Å, c = 10.495 Å, α = 101.51°, β = 104.54° and γ = 97.06° (Acta Crystallographica E, 2014; COD 2239742). The relaxed volume is 4.4% smaller. In the measured cell, the relaxed fractional coordinates put every atom but H within 0.11 Å of its measured place, and every H within 0.24 Å. A measured place of H is often rough, above all where it was found with X-rays, which hardly see H and put it too near the atom that it is bonded to.", "Measured: volume 10.57 Å³/atom (100 K, diffraction)."], "notes_on_the_results": {"notes": ["The strongest bonds, judged by their lengths, form separate C₁₀H₈O₄N₆ groups, and the shortest contact between those is H–O at 2.43 Å. Between atoms other than H it is O–N at 2.97 Å.", "No moments survive from a start with parallel spins.", "The band gap is direct, at the zone-boundary point k = (0.5, 0, −0.5). Here k is in the reciprocal axes of the conventional cell."]}, "run_times": {"relaxation_and_ground_state": ["The learned potential PET-MAD, first guess at the structure, which DFT may not use (28 atoms): 20 s on 4 vCPUs (AMD EPYC).", "r²SCAN+rVV10 single point (28 atoms, 36 k-points, spin-polarised): 8 s on 16 vCPUs (AMD EPYC).", "r²SCAN+rVV10 relaxation, 3 runs (28 atoms): from 9 s (40 k-points, 2 steps) to 25 s (36 k-points, 16 steps) on 16 vCPUs (AMD EPYC), summing to 48 s.", "r²SCAN+rVV10 single point with band energies, 3 runs (28 atoms, 40 k-points): from 7 s (bands at 15 k-points) to 11 s (bands at 155 k-points) on 16 vCPUs (AMD EPYC), summing to 27 s.", "Together these used 23 vCPU-minutes."]}}